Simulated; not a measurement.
{"formula": "ScIr5P", "space_group": "P4/mmm", "property": "electric field gradients and quadrupole couplings", "method": {"name": "r²SCAN", "program": "dft", "known_error": "These runs use's own PAW data, which differ from the ground state's."}, "notes": ["The gradients are for atoms at rest. Vzz is the tensor's principal value of largest size. A coupling is the size of eQVzz/h, for the isotope's tabulated quadrupole moment Q (Stone, IAEA, INDC(NDS)-0833, 2021). A site's number counts its element's sites in the structure's order.", "Spin–orbit coupling is left out, which can move the gradients at and beside Ir. In our tests it moved some heavy elements' by next to nothing, and Bi's in Bi₂Se₃ by over half."], "caution": "Some of these results are doubtful; see the notes after them.", "values": {"sites": {"Sc": {"Vzz_1e21_V_per_m2": -0.6, "asymmetry": 0.0, "isotope": "45Sc", "quadrupole_coupling_size_MHz": 3.17, "highest_NQR_line_MHz": 0.679}, "Ir1": {"Vzz_1e21_V_per_m2": -18.7, "asymmetry": 0.0, "Vzz_axis": "along c", "isotope": "191Ir", "quadrupole_coupling_size_MHz": 369, "highest_NQR_line_MHz": 184}, "Ir2": {"Vzz_1e21_V_per_m2": -3.01, "asymmetry": 0.89, "Vzz_axis": "along c", "isotope": "191Ir", "quadrupole_coupling_size_MHz": 59.3, "highest_NQR_line_MHz": 33.4}, "P": {"Vzz_1e21_V_per_m2": 2.44, "asymmetry": 0.0}}}, "structure": {"cell": {"a": 3.935, "c": 6.684}, "sites": [["Sc", "1a", 0, 0, 0], ["Ir", "1c", 0.5, 0.5, 0], ["Ir", "4i", 0, 0.5, 0.2943], ["P", "1d", 0.5, 0.5, 0.5]], "relaxed_in": "r²SCAN", "starting_structure": "a calculated one from the Alexandria database"}, "ground_state": {"method": "r²SCAN", "program": "dft", "energy_above_hull_meV_per_atom": 82, "magnetic_order": "none"}, "notes_on_the_results": {"notes": ["By Löwdin's projections in the DFT code, Ir1's d orbitals hold 7.94 electrons, and dxy + dx²−y² − (dxz + dyz)/2 − dz² is 0.00, with z along the axis of Vzz; Ir2's d orbitals hold 8.00 electrons, and dxy + dx²−y² − (dxz + dyz)/2 − dz² is +0.01, with z along the axis of Vzz. These counts move charge from anions to cations, so they compare only between sites with like neighbours, and to about 0.03 electron. A positive imbalance makes Vzz more positive, but uneven p orbitals, which aren't counted, often outweigh it.", "The gradient at Ir1 and Ir2 is less sure than the known error says.", "At Sc and P, a coarser mesh of k-points may change the gradient by up to a quarter, or by 0.04 × 10²¹ V/m² where it is small.", "Where the asymmetry is near 1, Vzz's sign and axis say little."]}, "run_times": {"this_property": ["r²SCAN single point with electric field gradients (7 atoms, 3,872 k-points): 46 s on 4 vCPUs (Intel Xeon).", "r²SCAN single point with electric field gradients on a coarser k-mesh as a check (7 atoms, 1,792 k-points): 43 s on 4 vCPUs (Intel Xeon).", "r²SCAN single point (7 atoms, 810 k-points): 17 s on 4 vCPUs (Intel Xeon).", "Together these used 7.1 vCPU-minutes."]}}